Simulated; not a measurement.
{"formula": "Ru5AlSi4", "space_group": "P4/mmm", "property": "plasma frequency and Fermi velocity", "method": {"name": "r²SCAN", "program": "The DFT code and BoltzTraP2 26.3.1", "known_error": "In our tests on 28 metals, its plasma frequencies missed the measured ones by 13% in the median and were mostly too high, most of all in the magnets Fe and FeSn, at 1.7 and 2.6 times the measured."}, "notes": ["The sums over the Fermi surface are at 300 K, without spin–orbit coupling. The plasma frequency is Drude's, unscreened. All electrons are taken to have one mean free path λ, which isn't calculated. Correlations that make electrons heavier are left out."], "caution": "Some of these results are doubtful; see the notes after them.", "values": {"plasma_frequency_eV": 5.3, "rms_fermi_velocity_1e5_m_per_s": 9.06, "resistivity_times_mean_free_path_1e-16_ohm_m2": 16.5, "lowest_plasma_frequency_eV": 4.48, "highest_plasma_frequency_eV": 5.67, "resistivity_times_mean_free_path_along_best_axis_1e-16_ohm_m2": 14.6, "resistivity_times_mean_free_path_along_worst_axis_1e-16_ohm_m2": 22.2}, "structure": {"cell": {"a": 2.921, "c": 14.647}, "sites": [["Ru", "1a", 0, 0, 0], ["Ru", "2g", 0, 0, 0.1971], ["Ru", "2g", 0, 0, 0.3928], ["Al", "1d", 0.5, 0.5, 0.5], ["Si", "2h", 0.5, 0.5, 0.1003], ["Si", "2h", 0.5, 0.5, 0.3022]], "relaxed_in": "r²SCAN", "starting_structure": "a calculated one from the Open Quantum Materials Database"}, "ground_state": {"method": "r²SCAN", "program": "dft", "energy_above_hull_meV_per_atom": 4, "magnetic_order": "none"}, "notes_on_the_results": {"notes": ["The plasma frequency is 5.67 eV in the ab plane and 4.48 along c, with a root mean square of 5.30. On their own k-mesh, these sums have 0.16 states per eV and atom at the Fermi level.", "The resistivity times λ is 14.6 × 10⁻¹⁶ Ω m² in the ab plane and 22.2 along c, with a harmonic mean of 16.5.", "A check of the slopes at some points suggests that the interpolation makes the plasma frequency about 4% too low."]}, "run_times": {"this_property": ["r²SCAN single point with band energies (10 atoms, 392 k-points, bands at 77 k-points): 16 s on 4 vCPUs (AMD EPYC).", "r²SCAN single point with band energies, 26 runs (10 atoms, 392 k-points): from 10 s (bands at 162 k-points) to 27 s (bands at 1,431 k-points) on 16 vCPUs (AMD EPYC), summing to 8.6 min.", "BoltzTraP2, band interpolation and Boltzmann transport, 5 runs (10 atoms, 9 bands): from 12 s (77 irreducible k-points) to 58 s (2,640 irreducible k-points) on 4 vCPUs (Intel Xeon), summing to 1.9 min.", "BoltzTraP2, band interpolation and Boltzmann transport, 2 runs (10 atoms, 9 bands): 4.2 min (7,095 irreducible k-points) and 15 min (14,309 irreducible k-points) on 32 vCPUs.", "Together these used 13 vCPU-hours."]}}